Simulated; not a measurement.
{"formula": "Rb2KAl3F12", "space_group": "R-3m", "property": "refractive index and optical absorption", "method": {"name": "r²SCAN by independent particles, moved to HSE06's gap, without excitons, local fields, phonons or spin–orbit coupling", "program": "dft", "known_error": "In our tests on 54 crystals with direct gaps over 1.2 eV, it missed the refractive index measured below the gap by 3% on average, while Abbe numbers were about a quarter too high, and absorption near the edge was often only half the measured."}, "notes": ["The onsets rest on HSE06's gap, which is too narrow in such halides, and leave out excitons, which lower a real edge and so take back part of that error. In our tests on five, that gap lay from 1.5 eV under the measured edge of absorption to 0.3 above it.", "The remaining notes are on the crystal's structure and ground state.", "The gap of a halide in r²SCAN is typically 25 to 35% too narrow, by our tests."], "values": {"refractive_index_at_long_wavelengths": 1.38, "electronic_permittivity": 1.92, "refractive_index_at_589_nm": 1.39, "birefringence_at_long_wavelengths": 0.0, "birefringence_at_589_nm": 0.0, "abbe_number": 130, "onset_of_direct_absorption_at_1_per_μm_eV": 9.32, "onset_above_band_gap_eV": 0.09, "onset_of_direct_absorption_at_10_per_μm_eV": 10.58, "direct_absorption_at_589_nm_per_μm": 0, "efficiency_of_an_ideal_solar_cell_0.5_μm_thick_by_direct_absorption_percent": 0.0}, "structure": {"cell": {"a": 7.041, "c": 17.931}, "sites": [["Rb", "6c", 0, 0, 0.3811], ["K", "3a", 0, 0, 0], ["Al", "9d", 0.5, 0, 0.5], ["F", "18h", 0.1252, 0.8748, 0.1553], ["F", "18h", 0.1471, 0.8529, 0.7367]], "relaxed_in": "r²SCAN", "starting_structure": "a calculated one from the Alexandria database"}, "ground_state": {"method": "r²SCAN", "program": "dft", "energy_above_hull_meV_per_atom": 5, "magnetic_order": "none"}, "notes_on_the_results": {"notes": ["Every transition is moved up by 1.32 eV, which makes the least direct gap 9.28 eV, as in HSE06. The band gap in HSE06 is 9.23 eV, and without phonons nothing is absorbed between the two.", "The transition across r²SCAN's least direct gap, at Γ, is allowed: its Kane energy 2|p|²/m is 2.62 eV, as a mean over polarisations (3.9 across c and 0.00 along c). That is summed over the 4 transitions within about 0.03 eV of the lowest.", "Some polarisation reaches 1 per μm at 9.31 eV, and at 9.88 eV all of them do, a spread of 0.57 eV. By axis, it is first reached at 9.31 eV across c and 9.88 eV along c.", "Up to 16 eV, the mean ε₂, smoothed by 0.1 eV, has peaks of 1.2 at 13.5 eV and 0.97 at 15.3 eV."]}, "run_times": {"this_property": ["HSE06 single point with band energies (18 atoms, 3×3×3 k-mesh, bands at 4 k-points): 24 s on 16 vCPUs (Intel Xeon).", "r²SCAN single point with independent-particle optics (18 atoms, 4×4×4 k-mesh, 127 bands, k·p interpolation between the k-points): 89 s on 4 vCPUs (Intel Xeon).", "r²SCAN single point with independent-particle optics (18 atoms, 4×4×4 k-mesh, 1 k-point for the optics, 45 empty bands): 18 s on 4 vCPUs (Intel Xeon).", "Together these used 14 vCPU-minutes."]}}